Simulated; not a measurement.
{"step": "Ta(CH3O)2N* → Ta(CH3O)2* + N*", "face": "ε-TaN(10-11)", "about": "Part of a network of reactions for the thermal atomic layer deposition of TaN on itself. The slab was cut from the crystal at rev-vdW-DF2's lattice (a = 5.210, c = 2.913 Å), and is 9.2 Å thick, with its lowest 58% of atoms held and N outermost. In rev-vdW-DF2 it had the lowest surface energy of 12 endings with the film's own formula, of 4 low-index faces that aren't polar, each in its smallest cell. In rev-vdW-DF2's tests of this slab with Cl, CO and an adatom, a finer k-mesh than the energies' moved an energy of adsorption by up to 0.02 eV (0.7%), a wider cell (where the site was the same) by 0.006 eV (0.3%), and more held layers by 0.03 eV (1.1%), where the percentages are of those energies' mean size. Vibrations are taken on a rigid slab, so by the reduced mass the stretch of a bond to one of its N, other than H's, can be a quarter or more too low. The film is taken to be this form of the crystal, though it may grow in another, or be amorphous.", "method": "Plane-wave PAW DFT in our DFT code. rev-vdW-DF2 made the structures and vibrations, from starts that learned potentials proposed, and r²SCAN+rVV10, optB88-vdW and RPBE are single points on those structures. optB88-vdW is close kin to rev-vdW-DF2, so their agreement shows little, and RPBE has no dispersion, so it binds large fragments too weakly. A star marks what is adsorbed. Each fragment is alone in its cell on a clean face, where a film that grows is crowded and rough. Energies are electronic, with no zero-point energy unless they say so. The slab is Ta48N48, with its lowest 56 atoms held, in a cell of 1.12 nm² by 27.5 Å, with a dipole correction. Its k-mesh is 2×2 shifted for structures and 3×3 shifted for energies, which are extrapolated from a Gaussian smearing of 0.2 eV. Each energy had a search for lower electronic states. rev-vdW-DF2's also tested for a magnet, and the other methods have spin only where it found one. Wavenumbers are with the slab held still, so by the reduced mass the stretch of a bond to one of its atoms is too low, by up to about half where that atom is much the lighter. Reactants and products are each at their lowest found, and apart, from runs that aren't among those timed here. Atoms count as bonded within 1.22 times the sum of their covalent radii plus 0.1 Å, and hollows of different stacking aren't told apart.", "search": "The learned potential PET-MAD began 18 scans and 40 guesses with the bonds half made, and refined the lowest, which it also tried at 24 other places. Another learned potential climbed from 32 copies of the lowest tops. DFT tried 2 of the lowest paths, and a lower one may exist. Moves between sites and conformers are taken to be faster than the step. One calculator jumped between all these structures, which is the likely cause of any warning on its trajectory's energy.", "known_errors": ["Against 15 barriers of small molecules on Ru, Rh, Ir and NiAl, derived from measurements (three are those of functionals that match molecular beams, one of them RPBE), the mean absolute error was 0.41 eV (46% of the mean size) in rev-vdW-DF2, 0.50 (55%) in r²SCAN+rVV10, 0.35 (39%) in optB88-vdW and 0.16 (18%) in RPBE. On average rev-vdW-DF2 put the 7 from the gas 0.56 eV (77%) too low, the 5 splittings on the surface 0.29 eV (31%) too low and the 3 recombinations 0.28 eV (22%) too high. In rev-vdW-DF2, 29 differences between them of over 0.2 eV (0.87 on average) were 58% off, and 86% had the right sign. So rev-vdW-DF2 missed our pass mark (0.2 eV and 25%, with differences under 50% off and 85% right in sign). RPBE met it. Trends between faces are barely tested. No measured case had a halogen, a precursor or a large ligand, or was on Mo or a silicide.", "In all 26 whole reactions that were checked against tabulated enthalpies (of metal halides, carbonyls and RuO₄), all four methods put the way from the gaseous precursor to the film too far uphill, by a mean 1.6 to 1.9 eV a molecule (47% to 57% of the mean size). Their spread doesn't show this error, and how it's shared among the steps is unknown.", "A random 162 steps were searched again on PET-MAD alone, about three times as hard and from another seed. In rev-vdW-DF2 its top was over 0.1 eV lower (about 14% of a typical barrier) in 24, and that much higher in 11. Only 10 of the lower ones were converged saddles that lead to the products, and those were at most 0.5 eV lower.", "As a test of the program alone, VASP made r²SCAN+rVV10 single points on the same structures for 1099 steps of smaller fragments without spin. Its barriers differed from our DFT code's by a mean 0.004 eV (0.6% of their mean size), and by at most 0.03."], "outcome": "The top is a saddle that was converged on DFT's forces, with a negative curvature along its mode. DFT relaxations from its two sides gave the structures before and after it. Those could stop at 0.05 eV/Å, so either may be a shelf and no true minimum.", "top_above_the_reactants_eV": {"rev-vdW-DF2": 1.46, "r²SCAN+rVV10": 1.63, "optB88-vdW": 1.48, "RPBE": 1.36, "range": "0.27 eV, 18% of their mean size (0.17 eV without RPBE)"}, "reaction_energy_eV": {"rev-vdW-DF2": 1.08, "r²SCAN+rVV10": 1.18, "optB88-vdW": 1.11, "RPBE": 0.93, "range": "0.25 eV, 23% of their mean size (0.10 eV without RPBE)", "signs": "agree"}, "rates": {"about": "By transition-state theory, at kT/h over the highest in free energy of the top and the two sides, with no tunnelling, diffusion or count of equivalent paths. Where two fragments meet, a constant is per site, and is to be multiplied by both coverages. The adsorbate's atoms vibrate harmonically on a rigid slab, with imaginary modes and those under 50 cm⁻¹ raised to that, which understates the entropy of what is loosely bound.", "°C": [200, 300, 400], "forward": {"rev-vdW-DF2_zero_point_change_to_the_top_eV": -0.03, "rev-vdW-DF2_prefactor_over_the_top_at_300_°C_per_s": "2.6e+13", "log10_rate_constant_per_s": {"rev-vdW-DF2": [-1.9, 0.8, 2.7], "r²SCAN+rVV10": [-3.7, -0.7, 1.4], "optB88-vdW": [-2.1, 0.6, 2.6], "RPBE": [-0.8, 1.7, 3.5], "range": [2.9, 2.4, 2.1], "range_without_RPBE": [1.8, 1.5, 1.3]}}, "backward": {"rev-vdW-DF2_zero_point_change_to_the_top_eV": -0.01, "rev-vdW-DF2_prefactor_over_the_top_at_300_°C_per_s": "5.2e+12", "log10_rate_constant_per_s": {"rev-vdW-DF2": [8.8, 9.5, 10.0], "r²SCAN+rVV10": [8.0, 8.9, 9.4], "optB88-vdW": [8.9, 9.6, 10.1], "RPBE": [8.2, 9.0, 9.6], "range": [0.9, 0.7, 0.7], "range_without_RPBE": [0.9, 0.7, 0.7]}}}, "in_rev-vdW-DF2": {"apart": {"Ta(CH3O)2N*": "Ta to 1 N and 4 Ta; O to 1 Ta; N to 2 Ta", "Ta(CH3O)2*": "Ta to 2 N and 4 Ta; O to 1 Ta", "N*": "N to 3 Ta"}, "along_the_path": {"before": {"eV_against_the_top_on_the_structures_mesh": -1.44, "parting_Ta1–N12_Å": 1.98, "bonded": "Ta to 2 N and 4 Ta; O to 1 Ta; N to 2 Ta"}, "top": {"eV_against_the_top_on_the_structures_mesh": 0.0, "parting_Ta1–N12_Å": 3.38, "bonded": "Ta to 2 N and 3 Ta; O to 1 Ta; N to 3 Ta"}, "after": {"eV_against_the_top_on_the_structures_mesh": -0.02, "parting_Ta1–N12_Å": 3.6, "bonded": "Ta to 2 N and 4 Ta; O to 1 Ta; N to 3 Ta"}}, "at_the_top": {"bonds_to_the_slab_Å": {"Ta1–N(s)": [1.98, 2.12], "Ta1–Ta(s)": [2.91, 2.99, 3.06], "O11–Ta(s)": [2.11], "N12–Ta(s)": [1.96, 2.27, 2.27]}, "own_bonds_Å": {"Ta1–O6": 1.89, "C2–O6": 1.41, "Ta1–O11": 2.07, "C7–O11": 1.44}, "bader_charge_e": -0.76, "bader_charges_e": {"Ta1": 1.84, "C2": 0.54, "O6": -1.15, "C7": 0.46, "O11": -1.19, "N12": -1.41}, "work_function_eV": {"clean": 4.28, "with_it": 3.57}, "d_band_centre_of_the_bonded_atoms_when_clean_eV": 0.92, "largest_move_of_a_slab_atom_Å": 0.22, "wavenumbers_cm-1": "12i 43 51 64 67 85 117 132 159 176 184 200 217 374 393 451 492 613 1001 1133 1135 1141 1145 1146 1410 1428 1432 1440 1441 1444 2913 2931 2978 2986 3005 3024", "structure_Å": "Ta1 0.00 0.00 1.10; C2 -1.14 -0.09 4.13; H3 -0.51 0.49 4.83; H4 -2.09 0.44 3.97; H5 -1.35 -1.07 4.58; O6 -0.47 -0.27 2.91; C7 2.74 0.36 2.67; H8 2.17 0.65 3.57; H9 3.00 -0.70 2.72; H10 3.65 0.97 2.58; O11 1.93 0.61 1.51; N12 -3.09 1.21 0.41; Ta(s) -1.71 0.43 -1.22; Ta(s) 0.37 -2.23 -0.86; N(s) 0.39 1.01 -0.73; Ta(s) 2.59 0.40 -0.48; N(s) -1.21 -1.22 0.12; Ta(s) -4.89 0.46 -0.74; Ta(s) -2.94 2.96 -0.47"}}, "run_times": ["a search for a fragment's poses with the learned potential PET-MAD (108 atoms): 994 s on 16 vCPUs (AMD EPYC).", "a search for a step's saddles with the learned potential PET-MAD (108 atoms): 893 s on 16 vCPUs (Intel Xeon).", "rev-vdW-DF2 search for a saddle and its ends in our DFT code, with the learned potential PET-MAD choosing the steps, 2 runs (108 atoms): 1,346 to 2,841 s each on 16 vCPUs (Intel Xeon).", "rev-vdW-DF2 relaxation of a slab in our DFT code (96 atoms): 72 s on 16 vCPUs (AMD EPYC).", "rev-vdW-DF2 single point on a slab in our DFT code, with a search for lower electronic states, 3 runs (96 to 108 atoms): 88 to 1,268 s each on 16 vCPUs (AMD EPYC, Intel Xeon).", "r²SCAN+rVV10 single point on a slab in our DFT code, with a search for lower electronic states, 2 runs (96 to 108 atoms): 280 to 547 s each on 16 vCPUs (AMD EPYC, Intel Xeon).", "optB88-vdW single point on a slab in our DFT code, with a search for lower electronic states, 2 runs (96 to 108 atoms): 127 to 224 s each on 16 vCPUs (AMD EPYC, Intel Xeon).", "RPBE single point on a slab in our DFT code, with a search for lower electronic states, 2 runs (96 to 108 atoms): 103 to 118 s each on 16 vCPUs (AMD EPYC, Intel Xeon).", "searches for saddles and their ends with a learned potential, and not DFT (108 atoms): 31 s on one shared H100.", "rev-vdW-DF2 force constants of an adsorbate by finite differences in our DFT code, 2 runs (108 atoms): 960 to 3,464 s each on 16 vCPUs (AMD EPYC, Intel Xeon)."]}